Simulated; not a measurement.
{"formula": "Na3Y2MnS6", "space_group": "C2/m", "property": "orbital make-up of the electronic states", "method": {"name": "r²SCAN, with Löwdin's projections of the states", "program": "our DFT code", "known_error": "In our tests on 61 crystals, our DFT code and VASP agreed within 0.05 eV on a centre and 1 point on a share nine times in ten, but another choice of orbitals often changes a share by 10 to 60% of itself, and typically moves a centre by 0.1 eV, or by 0.3 for an early metal's d and 0.7 for a metal's p."}, "notes": ["Our DFT code projects the states on free atoms' orbitals, made orthogonal by Löwdin's method, and our own script averages over energy, so counts and shares are approximate.", "A shell's centre is the mean energy of the middle 80% of its filled states, over all its element's atoms, and its marks are the means around their 10% and 90% points. Its count includes its share of the bonds, so a formally empty shell has one too.", "Energies are from the valence-band top, and states are counted down to −12 eV, or −17 for Y 4d and S 3p. A shell may have gaps between its marks, so its centre is a mean and needn't be a level. Weight in a distant band can pull a mark far out, and the centre too.", "The shares of the highest filled and the lowest empty state are means over any states that are degenerate with them. Those within 0.3 eV can differ, since a flatter band nearby can outweigh that state.", "The rest of the states lies in shells that aren't named, such as most elements' outer s, or in no orbital, as between the atoms. Most metals' empty p shells aren't projected on, so their neighbours' counts and shares take in part of that weight.", "The d shell of Y is wide enough to take in part of the neighbours' states, so its weight in the filled states can be too high.", "The remaining notes are on the crystal's structure and ground state.", "r²SCAN can choose the wrong magnetic order, or give one to a crystal that really has none."], "caution": "The crystal's structure or ground state is in some doubt; see the notes after the results.", "structure": {"cell": {"a": 6.648, "b": 11.666, "c": 6.96, "beta": 108.19}, "sites": [["Na", "2a", 0, 0, 0], ["Na", "4g", 0, 0.3319, 0], ["Y", "4h", 0, 0.1692, 0.5], ["Mn", "2d", 0, 0.5, 0.5], ["S", "4i", 0.2707, 0, 0.7092], ["S", "8j", 0.2368, 0.3412, 0.7276]], "relaxed_in": "r²SCAN", "starting_structure": "a calculated one from the Alexandria database"}, "values": {"filled_shells": {"Y 4d": {"electrons_per_atom": 1.8, "centre_eV": null, "lower_mark_eV": null, "upper_mark_eV": -1.7}, "Mn 3d": {"electrons_per_atom": 5.2, "centre_eV": -3.36, "lower_mark_eV": -4.3, "upper_mark_eV": -1.6}, "S 3p": {"electrons_per_atom": 4.9, "centre_eV": -2.42, "lower_mark_eV": -3.9, "upper_mark_eV": -1.2}}, "shares_within_0.3_eV_of_the_valence_band_top_percent": {"S 3p": 68, "Mn 3d": 25, "Y 4d": 3, "the rest": 4}, "shares_within_0.3_eV_of_the_conduction_band_bottom_percent": {"S 3p": 59, "Mn 3d": 31, "Y 4d": 4, "the rest": 6}, "shares_of_the_highest_filled_state_percent": {"S 3p": 74, "Mn 3d": 23, "Y 4d": 1, "the rest": 2}, "shares_of_the_lowest_empty_state_percent": {"S 3p": 54, "Mn 3d": 33, "Y 4d": 4, "the rest": 8}, "other_spins_edge_below_the_valence_band_top_eV": 0.67, "other_spins_edge_above_the_conduction_band_bottom_eV": 1.54, "top_and_bottom_have_opposite_spins": false}, "ground_state": {"method": "r²SCAN", "program": "our DFT code", "energy_above_hull_meV_per_atom": 53, "magnetic_order": "ferromagnetic", "kind_of_order_is_decided_in_this_method": false}, "notes_on_the_results": {"notes": ["Part of Y 4d lies far down, among the s bands, which pull its lower mark down to −12.1 eV, and can pull its centre too, which comes out at −3.87 eV, so neither is given as a value.", "The remaining notes are on the crystal's structure and ground state.", "The magnetic order is undecided, since the lowest states are too close to rank with confidence.", "The gap depends on the order: in r²SCAN and on the same k-points, another state, with opposed spins and no net moment, has a gap of 0.26 eV.", "Calculated moments can open a gap as narrow as this crystal's in one that is really a metal, as r²SCAN's do in TaSe₂, though a real gap may also be wider."]}, "run_times": {"this_property": ["Our DFT code, r²SCAN single point with density of states (12 atoms, 294 k-points, 900-point k-mesh for the density of states, spin-polarised): 1.9 min on 16 vCPUs (Intel Xeon)."]}}